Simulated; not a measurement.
{"formula": "Ho3GaO6", "space_group": "Cmc2_1", "property": "refractive index and optical absorption", "method": {"name": "r²SCAN by independent particles, moved to HSE06's gap, without excitons, local fields, phonons or spin–orbit coupling", "program": "our DFT code"}, "notes": ["The 4f electrons of Ho are held in the core, so every transition from or to them is missing, and the real crystal can absorb light below these onsets.", "The remaining notes are on the crystal's structure and ground state.", "Ho is calculated as trivalent, with its 4f electrons held in the core, so their moment and levels are left out. Its PAW file is pslibrary's, regenerated with an added f projector that was set by agreement with VASP.", "The gap in r²SCAN is usually too narrow, but the 4f levels that are left out, above all Pr's and Tb's, can really lie inside a wide gap, and make the real one narrower still."], "values": {"refractive_index_at_long_wavelengths": 1.91, "electronic_permittivity": 3.65, "refractive_index_at_589_nm": 1.94, "refractive_index_at_589_nm_by_polarisation": {"along a": 1.93, "along b": 1.93, "along c": 1.96}, "birefringence_at_long_wavelengths": 0.032, "birefringence_at_589_nm": 0.034, "abbe_number": 48, "onset_of_direct_absorption_at_1_per_μm_eV": 5.56, "onset_above_band_gap_eV": 0.23, "onset_of_direct_absorption_at_10_per_μm_eV": 6.25, "direct_absorption_at_589_nm_per_μm": 0, "efficiency_of_an_ideal_solar_cell_0.5_μm_thick_by_direct_absorption_percent": 0.0}, "structure": {"cell": {"a": 8.776, "b": 10.999, "c": 5.372}, "sites": [["Ho", "4a", 0, 0.102, 0], ["Ho", "8b", 0.1929, 0.3949, 0.0484], ["Ga", "4a", 0, 0.3067, 0.5787], ["O", "4a", 0, 0.284, 0.2409], ["O", "4a", 0, 0.4614, 0.7228], ["O", "8b", 0.1585, 0.236, 0.7585], ["O", "8b", 0.1604, 0.0169, 0.2749]], "relaxed_in": "r²SCAN", "starting_structure": "a measured one from the Crystallography Open Database"}, "ground_state": {"method": "r²SCAN", "program": "our DFT code", "energy_above_hull_meV_per_atom": 0, "magnetic_order_without_4f_moments": "none"}, "notes_on_the_results": {"notes": ["Every transition is moved up by 1.03 eV, which makes the least direct gap 5.47 eV, as in HSE06. The band gap in HSE06 is 5.33 eV, and without phonons nothing is absorbed between the two.", "The transition across r²SCAN's least direct gap, at Γ, is allowed: its Kane energy 2|p|²/m is 1.13 eV, as a mean over polarisations (0.00 along a, 0.00 along b and 3.4 along c).", "Some polarisation reaches 1 per μm at 5.49 eV, and at 5.68 eV all of them do, a spread of 0.19 eV. By axis, it is first reached at 5.59 eV along a, 5.68 eV along b and 5.49 eV along c.", "Up to 12 eV, the mean ε₂, smoothed, has a peak of 5.3 at 11.0 eV.", "The onsets share the error of HSE06's gap. In our tests on crystals other than halides to which it gave 4 to 6 eV, HSE06 missed 14 measured band gaps by 0.4 eV on average, nearly always too narrow, and 28 edges of absorption by as much, either way."], "on_the_method": {"known_error": "We have no test with 4f electrons held in the core, and in our tests on 54 other crystals with direct gaps over 1.2 eV, it missed the refractive index measured below the gap by 3% on average."}}, "run_times": {"this_property": ["Our DFT code, HSE06 single point with band energies (20 atoms, 36 k-points, bands at 4 k-points): 2.4 min on 16 vCPUs (AMD EPYC).", "Our DFT code, r²SCAN single point with independent-particle optics, 2 runs (20 atoms, 72 k-points): 42 s (1 k-point for the optics, 64 empty bands) and 6.8 min (88 empty bands) on 4 vCPUs (AMD EPYC).", "Together these used 68 vCPU-minutes."]}}